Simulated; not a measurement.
{"formula": "NiTiO3", "space_group": "R-3", "property": "the electronic and static permittivities, Born charges and optical vibrations at Γ", "method": {"name": "the dielectric response, starting from the crystal as relaxed in r²SCAN+rVV10", "program": "our DFT code", "run_in": "PBEsol+U", "as_run": ["Perturbation theory here doesn't take r²SCAN+rVV10 with spin, so the crystal was relaxed again in PBEsol+U, with a U of 6.2 eV on Ni. Its cell is then 1.3% larger, and its gap on the k-mesh is 3.05 eV."], "in_general": "Perturbation theory gives the electronic permittivity and Born charges, without dispersion corrections. Where it can't take the ground state's functional, the crystal is relaxed in another. Harmonic vibrations give the ions' part. Against measurements, r²SCAN's electronic permittivity was typically 5% off (HSE06's 2%), at worst 31% high or 66% low, and the top frequency 3%. Across 120 crystals, r²SCAN's static permittivity was typically 4% off below 20, and 21% above. Our DFT code gives the electrons' response and force constants. A repeat uses VASP. Our own scripts take slopes where VASP gives only forces or Berry phases, impose symmetry and sum rules, find the modes, and apply Gonze and Lee's formulas.", "caveats": ["In our tests on other crystals, without a U, PBEsol's electronic permittivity was typically 10% above measurement, and more at narrow gaps."]}, "notes": ["Our DFT code calculated the response to a field and the vibrations at Γ by perturbation theory in PBEsol+U, for the relaxed crystal, in its magnetic order."], "values": {"electronic_permittivity": 5.96, "static_permittivity": 20.1, "refractive_index": 2.441, "birefringence": 0.193, "lowest_optical_vibration_at_Γ_in_cm⁻¹": 191, "highest_vibration_at_Γ_without_the_longitudinal_shift_in_cm⁻¹": 701, "highest_vibration_at_Γ_with_the_longitudinal_shift_in_cm⁻¹": 760}, "structure": {"cell": {"a": 5.014, "c": 13.667}, "sites": [["Ni", "6c", 0, 0, 0.1505], ["Ti", "6c", 0, 0, 0.3566], ["O", "18f", 0.0135, 0.6994, 0.2526]], "relaxed_in": "r²SCAN+rVV10", "starting_structure": "a measured one from the Crystallography Open Database"}, "notes_on_the_results": {"notes": ["Perturbation theory here doesn't take r²SCAN+rVV10 with spin, so the crystal was relaxed again in PBEsol+U, with a U of 6.2 eV on Ni. Its cell is then 1.3% larger, and its gap on the k-mesh is 3.05 eV. In our tests on other crystals, without a U, PBEsol's electronic permittivity was typically 10% above measurement, and more at narrow gaps.", "Electronic permittivity ε∞, with the ions held: 6.27 in the plane of a and b and 5.34 along c, with a mean of 5.96. Well below the gap and above the vibrations, the mean gives a refractive index of 2.441, and the birefringence is 0.193, with the lower index for a field along c.", "Born charges in e, as means over directions: Ni +2.40, Ti +5.10 (principal values +3.65, +5.82 and +5.82), O −2.50 (principal values −3.81, −2.38 and −1.31).", "Static permittivity, with the ions free and the cell held: 23.0 in the plane of a and b and 14.3 along c, with a mean of 20.1. Of the 14.1 that the ions add to the mean, 6.70 comes from the vibration at 296 cm⁻¹ (kinetic energy 80% O and 14% Ni), 2.27 from that at 535 cm⁻¹ (86% O and 14% Ti) and 1.86 from that at 279 cm⁻¹ (53% Ni and 44% O). The lowest vibration that adds 0.1 or more is at 232 cm⁻¹ (46% Ni and 45% Ti), and adds 0.55. The polar vibrations' mean frequency, weighted by what each adds and taken over inverse squares, is 326 cm⁻¹.", "Optical vibrations at Γ, without the longitudinal shift, run from 191 to 701 cm⁻¹, and number 27. The lowest one's kinetic energy is 79% Ni and 19% Ti, and the highest one's 98% O. With the field that a long polar wave brings, the highest frequency in any direction is 760 cm⁻¹, and that vibration's kinetic energy is 70% O and 28% Ti."]}, "run_times": {"this_calculation": ["Our DFT code, PBEsol+U single point (20 atoms, 49 k-points, spin-polarised): 21 s on 4 vCPUs (Intel Xeon).", "Our DFT code, PBEsol+U single point (20 atoms, 242 k-points, spin-polarised): 16 s on 16 vCPUs (Intel Xeon).", "Our DFT code, PBEsol+U relaxation (20 atoms, 49 k-points, spin-polarised, 6 steps): 20 s on 16 vCPUs (Intel Xeon).", "Our DFT code, PBEsol+U single point with band energies, 3 runs (20 atoms, 242 k-points, spin-polarised): from 22 s (bands at 30 k-points) to 24 s (bands at 48 k-points) on 16 vCPUs (Intel Xeon), summing to 69 s.", "Our DFT code, PBEsol+U DFPT Γ-point phonons, permittivity and Born charges with their ground state (20 atoms, 49 k-points, 128-point k-mesh for the field's response in a reduced basis, spin-polarised): 8.4 min on 16 vCPUs (AMD EPYC).", "Together these used 2.7 vCPU-hours."]}}